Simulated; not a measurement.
{"formula": "La2Zn2O5", "space_group": "Pnma", "property": "a calculation that gave no result", "of": {"calculation": "the study of self-trapping", "settings": {"carrier": "electron", "hopping": true}}, "method": {"name": "the study of self-trapping, for the crystal as relaxed in r²SCAN", "program": "VASP 6.6.1"}, "notes": ["The remaining notes are on the crystal's structure and ground state.", "The gap of an oxide of Zn, Cd, In or tetravalent Sn in r²SCAN is often half the real one."], "structure": {"cell": {"a": 5.545, "b": 15.868, "c": 5.682}, "sites": [["La", "8d", 0.0288, 0.1133, 0.4882], ["Zn", "4a", 0, 0, 0], ["Zn", "4c", 0.0439, 0.25, 0.9487], ["O", "4c", 0.399, 0.25, 0.8775], ["O", "8d", 0.0353, 0.6415, 0.9189], ["O", "8d", 0.2143, 0.5174, 0.2878]], "relaxed_in": "r²SCAN", "starting_structure": "a calculated one from the Alexandria database"}, "ground_state": {"method": "r²SCAN", "program": "our DFT code", "energy_above_hull_meV_per_atom": 52, "magnetic_order": "none"}, "notes_on_the_results": {"notes": ["The self-trapping energy isn't settled, since not every starting structure's relaxation finished, and one that didn't might have led to the lowest state."]}, "run_times": {"this_calculation": ["Our DFT code, r²SCAN single point (36 atoms, 18 k-points): 64 s on 4 vCPUs (AMD EPYC 7R43).", "Our DFT code, r²SCAN DFPT Γ-point phonons, permittivity and Born charges with their ground state (36 atoms, 32 k-points, further k-points of its own for the field's response): 10 s on one H100 GPU.", "pydefect, finite-size charge corrections: 5 s on 4 vCPUs (Intel Xeon)."]}}